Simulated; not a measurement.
{"formula": "TiFeGa5", "space_group": "P4/mmm", "property": "magnetic ordering temperature, exchange couplings and magnons", "method": {"name": "r²SCAN linear response, with a classical Monte Carlo", "program": "The DFT code and UppASD 6.0.2"}, "notes": ["The spins are turned slightly, with all the electrons free to relax, and the energy is mapped on E = −Σ J e·e over pairs of unit vectors, so a positive J favours parallel spins.", "The Curie–Weiss temperature is much rougher than an ordering temperature, and can have the wrong sign where couplings compete.", "A coupling's neighbours are the number of such pairs that an atom of its first site has, on average.", "The remaining notes are on the crystal's structure and ground state.", "r²SCAN puts the magnetic metals Cr, Fe and Co too low in energy beside many of their compounds, so one that has been made can seem unstable, most of all where that element is among its competing phases.", "r²SCAN can give a metal moments that are too large, or that the real one lacks, and can choose the wrong order."], "caution": "Some of these results are doubtful; see the notes after them.", "values": {"neel_temperature_K": 611, "mean_field_temperature_K": 817, "curie_weiss_temperature_K": -506, "model_keeps_the_order": true, "magnon_bandwidth_meV": 329, "fastest_magnon_speed_km_per_s": 140, "slowest_magnon_speed_km_per_s": 110, "mean_spins_with_what_they_induce_μB": {"Fe": 1.36}, "chief_couplings": [{"pair": "Fe–Fe", "distance_Å": 4.03, "neighbours": 4, "spins": "opposed", "J_meV": -38.3}, {"pair": "Fe–Fe", "distance_Å": 5.69, "neighbours": 4, "spins": "parallel", "J_meV": 4.4}, {"pair": "Fe–Fe", "distance_Å": 7.72, "neighbours": 8, "spins": "parallel", "J_meV": 1.2}, {"pair": "Fe–Fe", "distance_Å": 8.05, "neighbours": 4, "spins": "parallel", "J_meV": 2.6}, {"pair": "Fe–Fe", "distance_Å": 8.7, "neighbours": 8, "spins": "opposed", "J_meV": -1.5}]}, "structure": {"cell": {"a": 4.026, "c": 6.584}, "sites": [["Ti", "1a", 0, 0, 0], ["Fe", "1b", 0, 0, 0.5], ["Ga", "1c", 0.5, 0.5, 0], ["Ga", "4i", 0, 0.5, 0.2951]], "relaxed_in": "r²SCAN", "starting_structure": "a calculated one from the Alexandria database"}, "ground_state": {"method": "r²SCAN", "program": "dft", "energy_above_hull_meV_per_atom": 30, "magnetic_order": "antiferromagnetic"}, "notes_on_the_results": {"notes": ["In this calculation it is a metal.", "All of one atom's couplings add up to: Fe +211 meV. In such a sum each counts as positive where it favours this order. The model fades them out between 12 and 24 Å, and each sum is of the faded ones, though the chief couplings are given whole. In the model, parallel spins lie 171 meV per spin above this order, with the structure held.", "In the model this order is stable against every small turn, so no spiral, canting or other order lies lower.", "The magnons are from linear spin-wave theory without anisotropy. The higher magnons would be broadened by the electrons' spin flips.", "The response is on a k-mesh of 432 points, with a smearing of 0.1 eV.", "A metal's distant couplings converge slowly. In our test on 142 metals of up to 16 atoms, by the force theorem, a k-mesh 1.5 times as fine, with the couplings faded out by 36 Å, changed the mean-field temperature by a median 1%. It changed those stiffnesses and magnon speeds that we would give as values by a median 3%, and one in ten by over 14%, and it reversed the order's stability against small turns in 9 of the metals."]}, "run_times": {"this_property": ["r²SCAN single point (14 atoms, 75 k-points, spin-polarised, light settings): 14 s on 4 vCPUs (AMD EPYC).", "r²SCAN single point with exchange couplings (14 atoms, 432 k-points, spin-polarised): 15 min on 8 vCPUs (Intel Xeon).", "UppASD, classical Heisenberg Monte Carlo temperature scan with the model's ground state and spin waves (2 spins and 522 couplings per cell, supercells of some thousands of spins): 3.9 min on 2 vCPUs (AMD EPYC).", "Together these used 2.1 vCPU-hours."]}}